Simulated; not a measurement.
{"formula": "Cu2FeGeSe4", "space_group": "I-42m", "property": "electronic permittivity and Born charges", "method": {"name": "HSE06 perturbation theory, with the ions held, on the structure from r²SCAN, in its magnetic order and averaged over that order's domains", "program": "dft", "known_error": "In our tests of HSE06 on 15 magnetic insulators, beside four in which it gave no value or didn't finish, the electronic permittivity was typically 6% from the measured one, and no crystal's mean error was much over 10%, except in two compounds of Eu, whose values were 20 and 51% too high."}, "notes": ["The structure's stability wasn't tested in HSE06.", "The remaining notes are on the crystal's structure and ground state.", "r²SCAN can choose the wrong magnetic order, or give one to a crystal that really has none."], "caution": "Some of these results are doubtful; see the notes after them.", "values": {"electronic_permittivity": null, "refractive_index": null, "principal_refractive_indices": null, "birefringence": null, "reflectance_below_the_gap": null, "electronic_polarisability_Å3_per_formula_unit": null, "electronic_permittivity_tensor": null, "born_charges_e": null}, "structure": {"cell": {"a": 5.611, "c": 11.005}, "sites": [["Cu", "4d", 0, 0.5, 0.25], ["Fe", "2a", 0, 0, 0], ["Ge", "2b", 0, 0, 0.5], ["Se", "8i", 0.2519, 0.2519, 0.128]], "relaxed_in": "r²SCAN", "starting_structure": "a calculated one from the Materials Project"}, "ground_state": {"method": "r²SCAN", "program": "dft", "energy_above_hull_meV_per_atom": 12, "magnetic_order": "antiferromagnetic"}, "notes_on_the_results": {"notes": ["The numbers that follow are only as calculated, and are too unsure to count as results. The response to a field didn't converge with the k-points of our usual mesh, and a run on a finer one gave no result.", "Electronic permittivity ε∞, with the ions held: 8.19 in the plane of a and b and 8.40 along c, with a mean of 8.26. Well below the gap and above the vibrations, the mean gives a refractive index of 2.874, and the birefringence is 0.037, with the higher index for a field along c.", "Born charges in e, as means over directions: Cu +0.82, Fe +1.71, Ge +2.55, Se −1.47 (principal values −2.04, −1.37 and −1.02).", "Where the gap without exact exchange is narrow or closed, as it is here, HSE06's electronic permittivity can be far off.", "The remaining notes are on the crystal's structure and ground state.", "Without a U, the gap in r²SCAN of a compound with moments on an open d shell can be several times too narrow."]}, "run_times": {"this_property": ["HSE06 single point (16 atoms, 30 k-points, spin-polarised): 2.0 min on 16 vCPUs (AMD EPYC).", "HSE06 DFPT permittivity and Born charges with their ground state (16 atoms, 30 k-points, spin-polarised): 96 min on 32 vCPUs (AMD EPYC).", "PBEsol+U single point, 4 runs (16 atoms, spin-polarised): from 17 s (30 k-points) to 24 s (25 k-points, light settings) on 4 vCPUs (AMD EPYC), summing to 80 s.", "PBEsol+U single point (16 atoms, 120 k-points, spin-polarised): 21 s on 16 vCPUs (AMD EPYC).", "PBEsol+U search for the lowest filling of the orbitals, 2 runs (16 atoms, 15 k-points, spin-polarised, light settings): 15 to 22 s each on 4 vCPUs (AMD EPYC).", "PBEsol+U single point with band energies, 3 runs (16 atoms, 120 k-points, spin-polarised): from 21 s (bands at 5 k-points) to 78 s (bands at 140 k-points) on 16 vCPUs (AMD EPYC), summing to 2.1 min.", "HSE06 DFPT permittivity and Born charges with their ground state, unfinished (16 atoms, 98 k-points, spin-polarised): 10 h on 32 vCPUs (AMD EPYC).", "Together these used 372 vCPU-hours."]}}